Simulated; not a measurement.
{"formula": "Mn2CuAl", "space_group": "P4mm", "property": "relaxed structure and formation energy", "method": {"name": "r²SCAN", "program": "dft", "known_error": "On magnetic metals in our tests, it missed measured formation enthalpies by 0.08 eV per atom and volumes by 2% on average. Its competing phases and elements may have used any of our builds. Put on one zero, their energies agreed within 0.13 meV per atom in nine of ten, but about one magnetic run in fifty ended in another state."}, "notes": ["A learned potential took the relaxation's first steps, and DFT finished it. No distortion of lower symmetry was looked for, except any that an order of spins or orbitals brings, so the crystal may be unstable against one.", "The hull is built from a list of measured and predicted phases of these elements, in the same method. Most of those were relaxed by a learned potential and then loosely by DFT, which in a few left the potential's cell as it was.", "In our tests the cohesive energies of 22 transition metals missed by 0.4 eV per atom on average, and a compound carries its elements' errors in proportion.", "The states at the Fermi level are averaged over about 0.1 eV.", "A label such as Mn1 counts that element's sites, in the structure's order.", "The formation energy is relative to antiferromagnetic δ-Mn (lower in r²SCAN than its usual form), fcc Cu and fcc Al.", "Our list of phases has no other structure of this formula, so none was compared.", "r²SCAN can give a metal moments that are too large, or that the real one lacks, and can choose the wrong order.", "r²SCAN's large moments on Mn made several metals' volumes over 5% too large in our tests."], "structure": {"cell": {"a": 2.991, "c": 6.017}, "sites": [["Mn", "1a", 0, 0, 0], ["Mn", "1b", 0.5, 0.5, 0.2436], ["Cu", "1a", 0, 0, 0.4899], ["Al", "1b", 0.5, 0.5, 0.7299]], "relaxed_in": "r²SCAN", "before_relaxation": {"source": "a calculated one from the Alexandria database", "space_group": "P4mm", "cell": {"a": 2.815, "c": 6.112}, "sites": [["Mn", "1a", 0, 0, 0], ["Mn", "1b", 0.5, 0.5, 0.2053], ["Cu", "1a", 0, 0, 0.4731], ["Al", "1b", 0.5, 0.5, 0.7304]]}}, "values": {"formation_energy_eV_per_atom": -0.157, "energy_above_hull_meV_per_atom": 67, "cohesive_energy_eV_per_atom": 3.64, "band_gap_eV": 0.0, "states_at_fermi_level_per_eV_per_atom": 0.41, "unenhanced_sommerfeld_coefficient_mJ_per_K2_per_mol_of_atoms": 0.96, "density_g_per_cm3": 6.18, "volume_Å3_per_atom": 13.46, "magnetic_order": "ferrimagnetic", "kind_of_order_is_decided_in_this_method": true, "net_moment_μB_per_formula_unit": 0.5, "dimensions_of_bonding": 3, "is_polar": true, "nearest_neighbours_Å": {"Cu–Al": 2.56, "Mn–Mn": 2.57}, "neighbours": {"Mn1": "8 Mn (4 at 2.57 and 4 at 2.99 Å), 4 Al at 2.67 Å and 2 Cu at 2.95 and 3.07 Å", "Mn2": "8 Mn (4 at 2.57 and 4 at 2.99 Å), 4 Cu at 2.58 Å and 1 Al at 2.93 Å", "Cu": "4 Al at 2.56 Å, 6 Mn (4 at 2.58, 1 at 2.95 and 1 at 3.07 Å) and 4 Cu at 2.99 Å", "Al": "4 Cu at 2.56 Å, 5 Mn (4 at 2.67 and 1 at 2.93 Å) and 4 Al at 2.99 Å"}, "lowest_mixture_of_other_formulas": [{"formula": "MnAl", "space_group": "P4/mmm", "share_of_atoms": 0.4, "formation_energy_eV_per_atom": -0.324, "structure_is_from": "the Materials Project"}, {"formula": "Mn2Cu", "space_group": "I4/mmm", "share_of_atoms": 0.3, "formation_energy_eV_per_atom": -0.118, "structure_is_from": "our own calculations"}, {"formula": "Mn2Cu3Al", "space_group": "R-3m", "share_of_atoms": 0.3, "formation_energy_eV_per_atom": -0.197, "structure_is_from": "the Materials Project"}], "energy_above_that_mixture_meV_per_atom": 67}, "run_times": {"relaxation_and_ground_state": ["The learned potential PET-OMat, first guess at the structure, which DFT may not use (4 atoms): 10 s on 4 vCPUs (AMD EPYC).", "r²SCAN single point, 10 runs (spin-polarised): from 6 s (4 atoms, 192 k-points) to 54 s (8 atoms, 288 k-points, light settings) on 4 vCPUs (Intel Xeon), summing to 4.8 min.", "r²SCAN single point, 2 runs (spin-polarised): 14 s (16 atoms, 144 k-points, light settings) and 17 s (8 atoms, 784 k-points) on 16 vCPUs (Intel Xeon).", "r²SCAN relaxation, with its SCF unconverged (4 atoms, 768 k-points, spin-polarised): 1.7 min on 4 vCPUs (Intel Xeon).", "r²SCAN relaxation (4 atoms, 768 k-points, spin-polarised, 10 steps): 3.5 min on 16 vCPUs (Intel Xeon).", "r²SCAN relaxation (4 atoms, 648 k-points, spin-polarised, 5 steps): 33 s on 4 vCPUs (Intel Xeon).", "r²SCAN relaxation, 3 runs (spin-polarised): from 12 s (8 atoms, 350 k-points, 2 steps) to 31 s (8 atoms, 350 k-points, 9 steps) on 16 vCPUs, summing to 69 s.", "r²SCAN single point with band energies (4 atoms, 3,872 k-points, bands at 364 k-points, spin-polarised): 13 s on 16 vCPUs (AMD EPYC).", "Together these used 1.9 vCPU-hours."]}}